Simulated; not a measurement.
{"formula": "Hf3Zr3AlBi2", "space_group": "P-62m", "property": "plasma frequency and Fermi velocity", "method": {"name": "r²SCAN", "program": "The DFT code and BoltzTraP2 26.3.1", "known_error": "In our tests on 28 metals, its plasma frequencies missed the measured ones by 13% in the median and were mostly too high, most of all in the magnets Fe and FeSn, at 1.7 and 2.6 times the measured."}, "notes": ["BoltzTraP2 interpolated the bands from 228 irreducible k-points. The sums over the Fermi surface are at 300 K, without spin–orbit coupling. The plasma frequency is Drude's, unscreened. All electrons are taken to have one mean free path λ, which isn't calculated. Correlations that make electrons heavier are left out."], "structure": {"cell": {"a": 7.612, "c": 4.06}, "sites": [["Hf", "3f", 0.234, 0, 0], ["Zr", "3g", 0.6069, 0, 0.5], ["Al", "1b", 0, 0, 0.5], ["Bi", "2c", "1/3", "2/3", 0]], "relaxed_in": "r²SCAN", "starting_structure": "a calculated one from the Open Quantum Materials Database"}, "values": {"plasma_frequency_eV": 1.48, "rms_fermi_velocity_1e5_m_per_s": 3.24, "resistivity_times_mean_free_path_1e-16_ohm_m2": 73.5, "lowest_plasma_frequency_eV": 0.92, "highest_plasma_frequency_eV": 2.22, "resistivity_times_mean_free_path_along_best_axis_1e-16_ohm_m2": 32.2, "resistivity_times_mean_free_path_along_worst_axis_1e-16_ohm_m2": 205}, "ground_state": {"method": "r²SCAN", "program": "dft", "energy_above_hull_meV_per_atom": 0, "magnetic_order": "none"}, "notes_on_the_results": {"notes": ["The plasma frequency is 0.92 eV in the ab plane and 2.22 along c, with a root mean square of 1.48. On their own k-mesh, these sums have 0.18 states per eV and atom at the Fermi level.", "The resistivity times λ is 205 × 10⁻¹⁶ Ω m² in the ab plane and 32.2 along c, with a harmonic mean of 73.5."]}, "run_times": {"this_property": ["r²SCAN single point with band energies (9 atoms, 250 k-points, bands at 49 k-points): 29 s on 4 vCPUs (AMD EPYC).", "r²SCAN single point with band energies, 4 runs (9 atoms, 250 k-points): from 17 s (bands at 108 k-points) to 34 s (bands at 320 k-points) on 16 vCPUs (AMD EPYC), summing to 98 s.", "BoltzTraP2, band interpolation and Boltzmann transport, 3 runs (9 atoms, 5 bands): from 3 s (49 irreducible k-points) to 4 s (228 irreducible k-points) on 4 vCPUs (AMD EPYC), summing to 10 s.", "Together these used 29 vCPU-minutes."]}}